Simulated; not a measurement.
{"formula": "InI", "space_group": "Cmcm", "property": "relaxed structure and formation energy", "method": {"name": "r²SCAN+rVV10", "program": "our DFT code", "known_error": "On compounds with a large volume per atom in our tests, it missed measured formation enthalpies by 0.06 eV per atom and volumes by 1.7% on average. Its competing phases and elements may have used one too. Put on one zero, their energies agreed within 0.13 meV per atom in nine of ten, but about one magnetic run in fifty ended in another state."}, "notes": ["A learned potential took the relaxation's first steps, and DFT finished it. No distortion of lower symmetry was looked for, except any that an order of spins or orbitals brings, so the crystal may be unstable against one.", "The values with spin–orbit coupling rest on a further run, with no atom moved. All the others leave it out. In our tests on six compounds, our DFT code and VASP differed by 0.01 eV per atom on average in the coupling's effect on the formation energy.", "The hull is built from a list of measured and predicted phases of these elements, in the same method. Most of those were relaxed by a learned potential and then loosely by DFT, which in a few left the potential's cell as it was.", "The formation energy is relative to fcc In and solid I₂.", "The gap of a halide in r²SCAN+rVV10 is typically 25 to 35% too narrow, by our tests."], "structure": {"cell": {"a": 4.83, "b": 12.651, "c": 4.713}, "sites": [["In", "4c", 0, 0.0995, 0.25], ["I", "4c", 0, 0.353, 0.25]], "relaxed_in": "r²SCAN+rVV10", "before_relaxation": {"source": "a measured one from the Crystallography Open Database", "space_group": "Cmcm", "cell": {"a": 4.763, "b": 12.781, "c": 4.909}, "sites": [["In", "4c", 0, 0.1014, 0.25], ["I", "4c", 0, 0.3557, 0.25]]}}, "values": {"formation_energy_eV_per_atom": -0.522, "energy_above_hull_meV_per_atom": 0, "cohesive_energy_eV_per_atom": 2.57, "band_gap_eV": 1.23, "gap_is_direct": false, "least_direct_gap_eV": 1.4, "density_g_per_cm3": 5.58, "volume_Å3_per_atom": 36.0, "magnetic_order": "none", "formation_energy_with_spin_orbit_eV_per_atom": -0.505, "band_gap_with_spin_orbit_eV": 1.19, "least_direct_gap_with_spin_orbit_eV": 1.33, "dimensions_of_bonding": 3, "is_polar": false, "nearest_neighbours_Å": {"In–I": 3.21}, "neighbours": {"In": "5 I (1 at 3.21 and 4 at 3.43 Å) and 2 In at 3.45 Å [2 more I at 3.94 Å]", "I": "5 In (1 at 3.21 and 4 at 3.43 Å)"}, "lowest_mixture_of_other_formulas": [{"formula": "In2I3", "space_group": "P2_12_12_1", "share_of_atoms": 0.833, "formation_energy_eV_per_atom": -0.566, "structure_is_by_analogy": true}, {"formula": "In", "share_of_atoms": 0.167}], "energy_above_that_mixture_meV_per_atom": -50}, "measured": ["Measured at an unlisted temperature: a = 4.763 Å, b = 12.781 Å and c = 4.909 Å (Meyer and Staffel, Zeitschrift für anorganische und allgemeine Chemie 574, 114, 1989; COD 1541230). The relaxed volume is 3.6% smaller. In the measured cell, the relaxed fractional coordinates put every atom within 0.04 Å of its measured place.", "The measured melting point is 638 K (quoted by Seko et al., arXiv:1310.1546, 2013).", "The measured heat capacity is 26.35 J/(K·mol of atoms), at 300 K (Fedorov et al., Doklady Physics, 2016).", "The measured quadrupole coupling of its In atoms is 44 MHz, for ¹¹⁵In, at room temperature, by solid-state NMR, on a powder (Hamaed et al., Chemical Science, 2013).", "The measured asymmetry of the field gradient of its In atoms is 0.7 ± 0.1, at room temperature, by solid-state NMR, on a powder (Hamaed et al., Chemical Science, 2013).", "The measured elastic constants include C₁₁ = 26.5 ± 1.5 GPa and C₃₃ = 25.3 ± 1.5 GPa, from the speed of ultrasound, on a single crystal (Voloshinov et al., 2019). In this crystal's measurements the axes have been renamed where needed, so that they should be the calculated cell's. The papers may name them otherwise.", "A measured gap includes the effects of vibrations and of spin–orbit coupling, which usually narrow it, and an optical one is lower again by the exciton's binding. Where the gap is indirect, a value that isn't said to be direct or indirect may be the lowest direct gap.", "Measured: cohesive energy 2.35 eV per atom.", "Measured: density 5.32 g/cm³ (orthorhombic, 298 K).", "Measured: density 5310 kg/m³, or 5.31 g/cm³.", "Measured: density 5.32 g/cm³.", "Measured: formation enthalpy -116 kJ/mol (orthorhombic).", "Measured: formation enthalpy -116.3 kJ/mol (298 K).", "Measured: formation enthalpy -116.3 kJ/mol, or -0.6027 eV/atom (298 K).", "Measured: volume 37.20 Å³/atom (diffraction).", "Measured: volume 37.35 Å³/atom (diffraction)."], "notes_on_the_results": {"notes": ["Through its 5 I, In shares edges with 8 In, and corners with 4 In (In–I–In 160°).", "Learned potentials relaxed some other structures of this formula and put them higher, and DFT didn't calculate them, so one may still be lower. The nearest are in space groups Fm-3m and Pm-3m, and are estimated to lie about 50 and 60 meV per atom higher.", "The relaxed crystal is itself among the listed phases, one from the Materials Project, and the Materials Project or the COD lists a sample in its space group.", "No moments survive from a start with parallel spins.", "The band gap is indirect, from a point near k = (0.42, 1, 0) to a point near k = (0, 1, 0.32). The least direct gap lies at a point near k = (0, 1, 0.31). Here k is in the reciprocal axes of the conventional cell."]}, "run_times": {"relaxation_and_ground_state": ["Our DFT code, r²SCAN+rVV10 single point, 2 runs (4 atoms): 4 s (48 k-points) and 8 s (75 k-points, spin-polarised) on 4 vCPUs (AMD EPYC).", "Our DFT code, r²SCAN+rVV10 relaxation, 2 runs (4 atoms): 8 s (75 k-points, 8 steps) and 12 s (256 k-points, 4 steps) on 4 vCPUs (AMD EPYC).", "Our DFT code, r²SCAN+rVV10 single point with band energies, 3 runs (4 atoms, 75 k-points): from 4 s (bands at 21 k-points) to 6 s (bands at 98 k-points) on 4 vCPUs (AMD EPYC), summing to 15 s.", "Our DFT code, r²SCAN+rVV10+SOC single point with band energies (4 atoms, 48 k-points, bands at 12 k-points): 7 s on 4 vCPUs (AMD EPYC).", "Together these used 3.6 vCPU-minutes."]}}